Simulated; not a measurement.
{"formula": "RbAg2Cd2Cl7", "space_group": "I4/mmm", "property": "band gap", "method": {"name": "HSE06, without phonons or spin–orbit coupling, but for the values that name the coupling", "program": "dft", "known_error": "In our tests on 80 compounds of Cu or Ag, HSE06 missed the measured gap by 0.35 eV on average, and was usually too narrow."}, "notes": ["Coordinates of k are in the reciprocal axes of the conventional cell."], "structure": {"cell": {"a": 5.345, "c": 21.041}, "sites": [["Rb", "2a", 0, 0, 0], ["Ag", "4d", 0, 0.5, 0.25], ["Cd", "4e", 0, 0, 0.3793], ["Cl", "2b", 0, 0, 0.5], ["Cl", "4e", 0, 0, 0.2572], ["Cl", "8g", 0, 0.5, 0.1177]], "relaxed_in": "r²SCAN+rVV10", "starting_structure": "a calculated one from the Alexandria database"}, "values": {"band_gap_eV": 2.25, "gap_type": "indirect", "valence_top_at": "zone-boundary point k = (0.5, 0.5, 0)", "conduction_bottom_at": "Γ", "least_direct_gap_eV": 3.83, "least_direct_gap_at": "Γ", "band_gap_with_spin_orbit_eV": 2.24}, "ground_state": {"method": "r²SCAN+rVV10", "program": "dft", "energy_above_hull_meV_per_atom": 33, "band_gap_eV": 1.32, "magnetic_order": "none"}, "notes_on_the_results": {"notes": ["The gap with spin–orbit coupling is HSE06's, less the 0.01 eV that the coupling takes from the gap in r²SCAN on this structure."]}, "run_times": {"this_property": ["HSE06 single point with band energies (12 atoms, 75 k-points, bands at 3 k-points): 29 s on 16 vCPUs (Intel Xeon).", "r²SCAN single point, 2 runs (12 atoms): 6 s (36 k-points) and 14 s (147 k-points) on 4 vCPUs (Intel Xeon).", "r²SCAN single point with band energies, 3 runs (12 atoms, 36 k-points): from 7 s (bands at 14 k-points) to 15 s (bands at 50 k-points) on 4 vCPUs (Intel Xeon), summing to 31 s.", "r²SCAN+SOC single point with band energies (12 atoms, 36 k-points, with a search for the band edges over many further k-points): 9 s on 16 vCPUs (AMD EPYC).", "Together these used 14 vCPU-minutes.", "Of these, the runs added for a study of the band edges with spin–orbit coupling (methods run: r²SCAN, r²SCAN+SOC) used 5.8 vCPU-minutes.", "A calculation may also rest on runs that weren't added for it."]}}